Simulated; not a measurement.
{"material": "amorphous Zn₃₁Al₃₀In₂₆Ga₁₃ oxide", "nominal_atomic_percent": {"Al": 12.79, "Ga": 5.54, "In": 11.09, "O": 57.36, "Zn": 13.22}, "how_its_cells_were_made": "The learned potential PET-MAD-S 1.6 cooled 6 melts of about 100 atoms (starting temperature 3100 to 4000 K) at 69 to 250 K/ps, with its pressure corrected to DFT's, to 45% of their starting temperature, and then to 300 K in a few ps. VASP, in r²SCAN+rVV10 without spin, then relaxed each glass's atoms and volume at 0 K. Springs kept the hot anions from pairing. So fast a quench leaves more disorder than a real glass has, and the composition may really crystallise or unmix.", "cell": "Number 6 of 6. One cell's values scatter about the glass's.", "atoms_in_the_cell": {"Al": 14, "Ga": 5, "In": 11, "O": 59, "Zn": 14}, "structure": {"method": "A learned potential's quench, last relaxed in r²SCAN+rVV10 by our DFT code.", "cubic_cell_side_angstrom": 10.766, "positions_angstrom": {"Al": [[6.6, 2.81, 6.43], [5.07, 7.46, 5.93], [9.87, 9.51, 3.13], [4.84, 5.23, 8.16], [1.92, 9.88, 7.4], [2.98, 0.08, 10.22], [5.73, 6.63, 10.58], [3.91, 3.24, 9.98], [7.85, 0.79, 1.62], [2.54, 5.88, 10.4], [5.97, 9.83, 10.43], [7.84, 4.42, 8.77], [6.8, 3.11, 3.21], [2.39, 3.23, 1.93]], "Ga": [[9.44, 3.98, 6.26], [0.65, 6.99, 2.11], [4.67, 0.71, 2.04], [6.76, 1.69, 9.25], [10.69, 10.14, 0.53]], "In": [[10.5, 4.1, 0.23], [0.51, 7.02, 8.41], [3.54, 6.14, 2.8], [3.59, 1.9, 7.36], [10.04, 2.91, 3.37], [0.93, 8.17, 5.24], [7.79, 8.49, 5.07], [10.41, 1.48, 8.43], [5.78, 8.7, 2.38], [1.59, 5.01, 5.1], [7.73, 7.05, 7.92]], "O": [[2.16, 6.47, 1.25], [10.02, 5.8, 1.73], [10.37, 8.45, 1.48], [4.3, 5.73, 9.93], [6.27, 1.33, 2.54], [2.89, 4.2, 3.34], [5.79, 3.06, 4.68], [9.75, 7.83, 4.21], [7.15, 7.61, 3.32], [0.1, 3.18, 7.08], [8.22, 2.75, 5.55], [5.53, 9.18, 5.71], [4.18, 9.93, 3.02], [0.94, 5.28, 9.68], [3.31, 1.65, 9.52], [6.47, 10.68, 9.02], [5.64, 3.05, 9.93], [6.55, 5.69, 9.0], [0.83, 9.63, 3.62], [2.7, 9.08, 6.02], [3.1, 1.64, 2.33], [5.73, 4.32, 6.89], [1.73, 10.51, 0.69], [4.42, 6.82, 7.42], [8.8, 5.21, 7.49], [8.56, 10.21, 4.19], [8.32, 2.48, 2.45], [4.51, 10.61, 0.37], [10.29, 4.59, 4.65], [2.23, 7.39, 9.47], [3.06, 9.87, 8.74], [10.74, 1.41, 4.5], [5.56, 8.24, 9.83], [7.28, 6.67, 0.64], [10.3, 10.43, 9.6], [2.92, 3.99, 0.45], [7.88, 8.95, 7.15], [9.38, 7.5, 9.22], [4.94, 6.98, 1.53], [5.64, 1.42, 7.04], [1.6, 6.74, 3.75], [7.62, 2.83, 8.08], [9.06, 0.53, 7.27], [0.65, 3.22, 1.9], [3.46, 3.94, 8.38], [7.62, 4.83, 3.8], [3.36, 1.13, 5.31], [0.41, 8.93, 7.3], [5.95, 4.08, 1.95], [0.94, 6.38, 6.48], [0.55, 2.63, 9.79], [6.96, 9.91, 1.12], [4.56, 6.44, 4.58], [6.78, 6.83, 6.03], [1.56, 0.85, 7.37], [2.56, 3.42, 5.92], [9.53, 0.05, 1.84], [7.74, 1.6, 0.05], [8.57, 4.33, 10.35]], "Zn": [[1.37, 1.81, 5.65], [6.77, 5.86, 2.32], [6.14, 5.17, 5.1], [1.39, 3.83, 8.4], [9.17, 6.01, 3.65], [6.36, 10.31, 7.14], [3.97, 10.14, 5.0], [7.1, 3.45, 0.56], [3.85, 8.08, 8.79], [3.89, 2.86, 4.51], [2.07, 10.66, 2.65], [9.07, 7.09, 0.37], [9.44, 9.55, 8.14], [9.1, 0.86, 5.43]]}}, "density": {"method": "The volume that VASP's r²SCAN+rVV10 gave after the learned potential's quench.", "known_error": "It was 4% from the measured density (root mean square) in 45 oxide glasses and dense films.", "g_per_cm3": 5.12}, "thermal_conductivity": {"method": "Calculated by the harmonic theory of Allen and Feldman, in r²SCAN+rVV10 without spin, by our plane-wave PAW DFT code. That relaxed the cell's atoms again at its volume, to 0.003 eV/Å, and found its force constants by perturbation theory, at 500 eV and Γ. They were interpolated to 4×4×4 wavevectors, with the long-ranged forces of the Born charges. A mode's diffusivity sums its couplings to the others by the heat flux, and we gave that sum's delta function a Gaussian's standard deviation of 1.1 meV, which is four spacings of the lower half of the modes. The modes have Bose–Einstein statistics, and the structure is frozen at every temperature. Anharmonicity, the long free paths of sound waves, any electrons' heat and a film's interfaces are left out.", "known_error": "It usually reads low, and it failed its check on films. For about 55 bulk oxide glasses at room temperature, it gave a median 0.8 of the measured value, and 0.65 to 1.1 for eight in ten. About a quarter of those were measured as diffusivities, which we multiplied by our own heat capacities. For 19 oxide and nitride films the median was 0.8 too, but that range was 0.5 to 1.6, and it predicted the changes between one laboratory's films no better than assuming none. In–Zn and In–Ga–Zn oxides read 0.45 to 0.75, and no oxide of Hf or Zr could be checked. Other temperatures are nearly unchecked, and the cold values can be much lower still, as Si₃N₄'s was at 100 K.", "at_300_k_w_per_m_k": 0.836, "along_x_y_and_z_at_300_k_w_per_m_k": [0.736, 0.894, 0.878], "by_temperature_w_per_m_k": {"100 K": 0.444, "150 K": 0.597, "200 K": 0.705, "250 K": 0.782, "300 K": 0.836, "400 K": 0.904, "500 K": 0.942, "600 K": 0.965}}, "dielectric_response": {"method": "Perturbation theory in r²SCAN+rVV10 by our DFT code, on a shifted 2×2×2 mesh, with the ions' part from the harmonic modes at Γ. One soft mode can dominate that part in a cell.", "known_error": "These weren't themselves checked against measurements. In 356 oxide cells both constants were a median 2% above those of a method in VASP, whose static constant erred by about 25% against measured oxides. That one was 1.6 to 1.8 times too high for five of nine films with much La or Zr, and only 0.4 to 0.6 of the four highest measured constants, those of Nb₂O₅, SrTa₂O₆, LaLuO₃ and a bismuth borate.", "electronic_dielectric_constant": 3.68, "static_dielectric_constant": 12.0, "mean_born_charges_e": {"Al": 2.81, "Ga": 2.82, "In": 3.12, "O": -1.99, "Zn": 2.1}}, "notes_on_the_results": {"remarks": ["1 of the 6 melts showed Bragg peaks at first, and ended amorphous only when cooled again, faster."]}, "run_times": ["r²SCAN+rVV10 relaxation, perturbation theory with a field and Allen–Feldman sums in our DFT code (103 atoms): 546 s on 16 vCPUs (AMD EPYC)."]}